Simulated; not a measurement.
{"material": "amorphous SiO₂/largely crystalline HfO₂ with an oxide layer of 75% Sn and 25% Mo", "family": "dipole layers between amorphous silica and largely crystalline hafnia", "design": {"dopant": "Sn", "codopant": "Mo", "share": 25}, "added_cations_1e14_per_cm2": {"Mo": 1.81, "Sn": 5.44}, "method": "Learned potentials made this structure. NEP89 quenched the two films, and PET-MAD relaxed them, and then, with every mass set to 25 u, melted the middle of the stack at 5000 K, held it at 3200 K for 4.5 ps, cooled it to 1400 K in 9 ps and then to 100 K, and relaxed it. r²SCAN at 500 eV (PAW, Γ point, dipole correction) then relaxed it for up to 12 steps, towards 0.12 eV/Å. Atoms tagged 0 stayed where the potentials put them, and those tagged 2 moved as one body. The undoped stacks' and crystalline oxides' values were calculated beforehand in the DFT code, with the same PAW files. A threshold shift is the vacuum step of a blank, which is the same stack with a layer of HfO₂, less this stack's.", "check_against_measurements": "This method missed its check: for six elements, differences between mean shifts were 0.32 V off, where 0.25 was allowed and predicting no change gives 0.44. That supports a large change's direction, and not its size. The other quantities are unchecked. No measured shift was compared for Mo. No measured shift was compared for Sn.", "limits": "There is no silicon channel, gate metal or fixed charge, and the layer was put at the interface by hand. The potentials have no explicit long-range electrostatics. PET-MAD's energies favour large dipoles more than r²SCAN's do, so it probably exaggerates differences between layers. The slab's free faces can set its gap. The melt's height is fixed by an assumed volume for each oxide, which the added thickness mostly repeats.", "note": "This is one small glass. Its step scatters from glass to glass by 0.6 to 1.2 V, depending on the layer, so only the mean of many is a prediction. A state's shares are as the DFT code divides it among the atoms, and another division would give other shares.", "zero_of_the_shifts": "The blank only adds HfO₂ to HfO₂, which should shift nothing, yet its vacuum step lies 0.26 ± 0.05 V from that of the stack with no layer, for an unknown cause. So the zero of these shifts is unsure by about that much, and those from the blank were mostly more negative than the measured ones. This layer's mean shift is negative from the blank and positive from the stack with no layer, so the calculation doesn't show which way it moves a threshold.", "threshold_shift_of_all_cells_V": {"mean": -0.128, "standard_error": 0.074, "cells": 120, "mean_from_the_stack_with_no_layer": 0.146}, "r2SCAN": {"vacuum_step_hafnia_less_silica_eV": -1.749, "slab_gap_eV": 2.26, "highest_filled_state_shares": {"O": 0.96, "Si": 0.0, "Hf": 0.01, "Sn": 0.01, "Mo": 0.01}, "lowest_empty_state_shares": {"O": 0.37, "Si": 0.0, "Hf": 0.06, "Sn": 0.01, "Mo": 0.55}, "threshold_shift_V": 0.248, "largest_force_left_eV_per_angstrom": 0.045, "dopants": {"Mo": {"effective_coordination_number": 4.5, "oxygen_bond_angstrom": 1.857, "share_of_its_oxygens_on_Si": 0.09, "share_of_its_oxygens_on_Hf": 0.91}, "Sn": {"effective_coordination_number": 4.96, "oxygen_bond_angstrom": 2.023, "share_of_its_oxygens_on_Si": 0.21, "share_of_its_oxygens_on_Hf": 0.67}}, "Si_O_Si_bridges": 44, "oxygens_on_one_Si": 8, "O_O_bonds": 0}, "structure_from_the_learned_potentials": {"cell_angstrom": [10.5, 10.5, 30.0], "elements": "O Si O O O O Si O O O Si O O O Si O O Si O Si O Si O O O Si O Si Si O Si Si O O O O Si O O O O O Si O O O O O Si Si Si Si O O O O O O O O Si O O Si Si Si O O Si O Si O O Hf O Hf Hf Hf Hf O Hf O Hf Hf O O Hf O Hf O Hf O Hf O O Hf O O O Hf O Hf O O O O O O O O O O Hf O O O O O O O O O O O Hf Hf Hf O Hf O O Hf O O O O Hf O Hf O Hf O O O Sn O Sn O O O O O Sn Sn O O O O Mo O Sn O O O O Mo O O O Sn", "tags": "01010000100110100100010101110100001000111101111011010101101111101001001111221122122112121211222211111221222112212122211112221221111212111222212111111111111111111111111111", "positions_angstrom": [[2.121, 7.28, 5.388], [6.502, 8.621, 10.094], [10.264, 1.556, 8.123], [5.775, 0.81, 14.775], [2.691, 8.242, 7.877], [8.355, 8.876, 6.942], [4.831, 10.38, 6.271], [0.05, 10.174, 6.162], [3.908, 6.727, 10.631], [6.27, 8.581, 8.51], [0.687, 0.964, 6.899], [2.768, 9.079, 11.342], [1.47, 2.687, 10.098], [10.127, 7.461, 5.759], [2.582, 7.492, 11.133], [0.096, 8.623, 8.175], [5.405, 4.219, 6.538], [5.313, 5.993, 10.31], [1.073, 3.748, 7.728], [0.381, 2.865, 8.882], [3.674, 9.359, 5.693], [9.112, 2.803, 11.207], [3.021, 3.514, 5.864], [9.438, 7.171, 14.164], [0.8, 4.905, 5.404], [6.333, 3.926, 12.411], [5.462, 2.611, 12.789], [5.608, 1.053, 13.212], [0.868, 6.426, 5.971], [5.258, 9.417, 10.704], [1.425, 3.586, 6.152], [3.498, 0.993, 8.494], [4.831, 1.484, 5.797], [4.603, 10.494, 7.864], [7.863, 9.372, 10.541], [6.742, 6.724, 6.78], [9.913, 8.779, 6.712], [4.023, 2.496, 8.096], [3.466, 0.756, 10.079], [2.264, 4.311, 12.103], [8.881, 9.478, 12.951], [7.772, 3.481, 11.782], [6.857, 8.356, 7.024], [5.534, 4.715, 11.243], [2.058, 6.907, 12.52], [9.525, 3.348, 9.707], [9.457, 4.969, 15.748], [1.055, 6.288, 7.59], [2.227, 5.474, 13.241], [10.352, 6.101, 15.036], [1.317, 7.613, 8.48], [8.638, 8.566, 14.26], [0.813, 2.128, 5.749], [9.303, 9.433, 15.56], [2.126, 0.716, 7.642], [4.263, 0.324, 12.638], [2.033, 1.732, 12.545], [6.137, 9.443, 6.028], [9.033, 1.158, 11.238], [1.416, 7.278, 10.031], [3.936, 10.171, 11.192], [10.372, 3.207, 12.145], [6.438, 4.814, 13.761], [5.452, 5.758, 7.151], [8.189, 10.381, 11.77], [3.242, 7.932, 6.36], [4.287, 6.706, 6.544], [6.496, 7.078, 10.598], [4.372, 2.923, 6.553], [5.309, 5.519, 8.758], [1.426, 2.984, 11.718], [7.07, 8.437, 14.701], [4.372, 2.042, 20.83], [9.574, 3.416, 20.456], [2.592, 3.391, 22.591], [4.342, 4.805, 23.077], [0.998, 5.801, 19.324], [2.563, 3.056, 20.526], [4.342, 10.052, 23.09], [6.096, 5.917, 22.797], [6.242, 8.371, 20.466], [9.591, 3.388, 22.595], [0.842, 4.803, 23.077], [2.774, 8.31, 20.482], [7.368, 3.342, 17.232], [2.592, 0.665, 22.794], [9.647, 8.301, 20.51], [4.341, 8.679, 24.562], [10.225, 8.388, 17.178], [7.838, 3.43, 24.55], [6.249, 1.824, 16.464], [3.276, 9.458, 18.84], [9.593, 2.137, 24.179], [2.591, 8.639, 22.607], [4.339, 3.433, 24.548], [0.843, 10.051, 23.09], [4.535, 7.204, 20.421], [7.726, 4.236, 20.952], [0.802, 4.557, 20.937], [0.668, 0.636, 19.182], [1.212, 9.785, 17.41], [7.844, 4.803, 23.08], [0.842, 6.237, 24.608], [7.97, 9.844, 20.95], [4.343, 0.994, 24.607], [6.089, 3.393, 22.593], [6.09, 8.64, 22.607], [2.294, 4.157, 18.822], [8.42, 7.234, 17.028], [0.843, 0.993, 24.609], [0.845, 3.432, 24.548], [0.664, 7.026, 16.119], [2.592, 7.384, 24.186], [4.289, 4.443, 20.962], [7.848, 6.237, 24.611], [9.592, 0.66, 22.799], [6.094, 0.666, 22.797], [0.991, 7.194, 20.86], [5.048, 2.584, 18.539], [10.222, 1.596, 17.084], [4.44, 0.689, 17.174], [9.594, 5.915, 22.793], [9.59, 8.637, 22.606], [4.342, 6.238, 24.606], [4.552, 6.362, 18.41], [7.841, 10.051, 23.092], [6.093, 2.141, 24.178], [4.473, 7.968, 16.648], [3.358, 3.06, 17.316], [5.96, 4.869, 19.176], [0.832, 2.066, 20.698], [2.593, 2.142, 24.176], [7.693, 0.413, 17.137], [2.591, 5.917, 22.792], [8.101, 2.006, 15.126], [0.947, 9.807, 20.697], [7.863, 0.438, 19.209], [7.843, 0.992, 24.612], [9.594, 7.383, 24.186], [0.842, 8.678, 24.562], [6.094, 7.386, 24.188], [6.074, 10.022, 19.177], [7.838, 8.677, 24.564], [7.946, 7.327, 20.589], [8.242, 5.085, 17.271], [4.287, 9.767, 21.031], [3.217, 9.583, 16.806], [0.025, 0.974, 14.463], [9.384, 1.741, 19.402], [6.184, 7.573, 18.507], [9.648, 4.686, 18.818], [3.866, 5.052, 16.981], [4.4, 0.625, 19.359], [5.055, 4.939, 15.197], [0.9, 5.284, 14.133], [3.577, 5.5, 14.088], [4.821, 3.074, 15.766], [6.842, 0.456, 12.387], [9.307, 0.948, 15.777], [6.882, 2.003, 20.136], [6.553, 7.884, 16.534], [2.53, 1.586, 18.882], [2.62, 6.914, 18.821], [6.316, 5.865, 16.471], [9.513, 9.681, 18.846], [5.891, 3.521, 20.364], [10.242, 7.258, 18.789], [2.717, 9.931, 14.93], [2.186, 2.413, 15.882], [2.041, 1.168, 14.394]]}, "structure_after_r2SCAN": {"cell_angstrom": [10.5, 10.5, 30.0], "elements": "O Si O O O O Si O O O Si O O O Si O O Si O Si O Si O O O Si O Si Si O Si Si O O O O Si O O O O O Si O O O O O Si Si Si Si O O O O O O O O Si O O Si Si Si O O Si O Si O O Hf O Hf Hf Hf Hf O Hf O Hf Hf O O Hf O Hf O Hf O Hf O O Hf O O O Hf O Hf O O O O O O O O O O Hf O O O O O O O O O O O Hf Hf Hf O Hf O O Hf O O O O Hf O Hf O Hf O O O Sn O Sn O O O O O Sn Sn O O O O Mo O Sn O O O O Mo O O O Sn", "tags": "01010000100110100100010101110100001000111101111011010101101111101001001111221122122112121211222211111221222112212122211112221221111212111222212111111111111111111111111111", "positions_angstrom": [[2.121, 7.28, 5.388], [6.516, 8.622, 10.085], [10.264, 1.556, 8.123], [5.861, 0.792, 14.715], [2.691, 8.242, 7.877], [8.355, 8.876, 6.942], [4.831, 10.38, 6.271], [0.05, 10.174, 6.162], [3.918, 6.732, 10.638], [6.27, 8.581, 8.51], [0.687, 0.964, 6.899], [2.791, 9.089, 11.355], [1.486, 2.678, 10.07], [10.127, 7.461, 5.759], [2.593, 7.505, 11.13], [0.096, 8.623, 8.175], [5.405, 4.219, 6.538], [5.321, 6.003, 10.302], [1.073, 3.748, 7.728], [0.381, 2.865, 8.882], [3.674, 9.359, 5.693], [9.15, 2.811, 11.187], [3.021, 3.514, 5.864], [9.538, 7.176, 14.075], [0.8, 4.905, 5.404], [6.379, 3.934, 12.376], [5.513, 2.618, 12.761], [5.67, 1.058, 13.158], [0.868, 6.426, 5.971], [5.284, 9.425, 10.704], [1.425, 3.586, 6.152], [3.498, 0.993, 8.494], [4.831, 1.484, 5.797], [4.603, 10.494, 7.864], [7.89, 9.374, 10.49], [6.742, 6.724, 6.78], [9.913, 8.779, 6.712], [4.023, 2.496, 8.096], [3.481, 0.76, 10.078], [2.303, 4.316, 12.043], [8.948, 9.482, 12.871], [7.811, 3.484, 11.756], [6.857, 8.356, 7.024], [5.56, 4.721, 11.229], [2.066, 6.915, 12.514], [9.543, 3.379, 9.698], [9.486, 4.979, 15.661], [1.055, 6.288, 7.59], [2.278, 5.468, 13.189], [10.415, 6.086, 14.96], [1.317, 7.613, 8.48], [8.717, 8.56, 14.172], [0.813, 2.128, 5.749], [9.358, 9.437, 15.471], [2.126, 0.716, 7.642], [4.302, 0.344, 12.62], [2.084, 1.728, 12.465], [6.137, 9.443, 6.028], [9.084, 1.166, 11.187], [1.425, 7.294, 10.033], [3.959, 10.175, 11.18], [10.41, 3.203, 12.13], [6.512, 4.814, 13.727], [5.452, 5.758, 7.151], [8.241, 10.387, 11.704], [3.242, 7.932, 6.36], [4.287, 6.706, 6.544], [6.505, 7.084, 10.601], [4.372, 2.923, 6.553], [5.309, 5.519, 8.758], [1.457, 2.991, 11.677], [7.148, 8.4, 14.592], [4.45, 2.033, 20.721], [9.655, 3.416, 20.336], [2.668, 3.383, 22.47], [4.418, 4.797, 22.956], [1.071, 5.802, 19.204], [2.641, 3.058, 20.41], [4.418, 10.045, 22.97], [6.173, 5.909, 22.676], [6.311, 8.368, 20.351], [9.667, 3.38, 22.474], [0.918, 4.795, 22.956], [2.84, 8.297, 20.366], [7.42, 3.373, 17.133], [2.668, 0.657, 22.674], [9.717, 8.294, 20.397], [4.417, 8.671, 24.441], [10.294, 8.386, 17.074], [7.914, 3.422, 24.429], [6.328, 1.843, 16.366], [3.35, 9.461, 18.74], [9.669, 2.129, 24.058], [2.667, 8.631, 22.486], [4.415, 3.425, 24.427], [0.919, 10.043, 22.97], [4.61, 7.207, 20.311], [7.794, 4.211, 20.824], [0.886, 4.552, 20.818], [0.739, 0.634, 19.077], [1.284, 9.778, 17.303], [7.92, 4.795, 22.959], [0.918, 6.229, 24.487], [8.049, 9.837, 20.833], [4.419, 0.986, 24.486], [6.165, 3.385, 22.472], [6.166, 8.633, 22.486], [2.35, 4.153, 18.702], [8.476, 7.263, 16.936], [0.919, 0.985, 24.488], [0.921, 3.424, 24.427], [0.725, 6.998, 16.055], [2.669, 7.376, 24.065], [4.356, 4.44, 20.822], [7.924, 6.229, 24.49], [9.668, 0.652, 22.678], [6.17, 0.658, 22.676], [1.064, 7.181, 20.753], [5.099, 2.636, 18.44], [10.286, 1.596, 16.993], [4.514, 0.7, 17.089], [9.67, 5.907, 22.672], [9.666, 8.629, 22.485], [4.418, 6.23, 24.485], [4.633, 6.357, 18.301], [7.917, 10.043, 22.972], [6.169, 2.133, 24.057], [4.545, 7.983, 16.537], [3.41, 3.054, 17.212], [6.052, 4.906, 19.064], [0.91, 2.065, 20.584], [2.669, 2.134, 24.055], [7.756, 0.416, 17.036], [2.667, 5.91, 22.671], [8.186, 2.034, 15.033], [1.018, 9.804, 20.586], [7.946, 0.429, 19.098], [7.919, 0.984, 24.491], [9.67, 7.376, 24.065], [0.919, 8.671, 24.441], [6.17, 7.378, 24.067], [6.147, 10.034, 19.075], [7.914, 8.669, 24.443], [8.016, 7.325, 20.47], [8.282, 5.115, 17.185], [4.357, 9.766, 20.916], [3.29, 9.582, 16.715], [0.107, 0.946, 14.375], [9.456, 1.731, 19.314], [6.244, 7.598, 18.397], [9.724, 4.686, 18.703], [3.931, 5.05, 16.882], [4.477, 0.625, 19.258], [5.109, 4.943, 15.122], [0.971, 5.238, 14.1], [3.652, 5.506, 13.996], [4.886, 3.069, 15.672], [6.898, 0.466, 12.33], [9.376, 0.957, 15.677], [6.952, 2.007, 19.97], [6.614, 7.92, 16.433], [2.606, 1.586, 18.775], [2.696, 6.907, 18.714], [6.36, 5.903, 16.38], [9.589, 9.68, 18.734], [5.966, 3.524, 20.222], [10.315, 7.266, 18.687], [2.782, 9.895, 14.843], [2.269, 2.377, 15.764], [2.117, 1.124, 14.289]]}, "run_times": ["melt and quench of 2 cells with the learned potential PET-MAD, 64 runs (170 atoms): 3,435 to 5,877 s each on 4 vCPUs (AMD EPYC, Intel Xeon).", "r²SCAN relaxation, 128 runs (170 atoms): 149 to 1,060 s each on 16 vCPUs (AMD EPYC, Intel Xeon).", "HSE06 single point, 3 runs (170 atoms): 478 to 799 s each on 16 vCPUs (AMD EPYC, Intel Xeon)."]}